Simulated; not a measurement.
{"formula": "TiBe12", "space_group": "I4/mmm", "property": "plasma frequency and Fermi velocity", "method": {"name": "r²SCAN", "program": "The DFT code and BoltzTraP2 26.3.1", "known_error": "In our tests on 28 metals, its plasma frequencies missed the measured ones by 13% in the median and were mostly too high, most of all in the magnets Fe and FeSn, at 1.7 and 2.6 times the measured."}, "notes": ["BoltzTraP2 interpolated the bands from 195 irreducible k-points. The sums over the Fermi surface are at 300 K, without spin–orbit coupling. The plasma frequency is Drude's, unscreened. All electrons are taken to have one mean free path λ, which isn't calculated. Correlations that make electrons heavier are left out."], "values": {"plasma_frequency_eV": 5.19, "rms_fermi_velocity_1e5_m_per_s": 6.33, "resistivity_times_mean_free_path_1e-16_ohm_m2": 12.3, "lowest_plasma_frequency_eV": 4.37, "highest_plasma_frequency_eV": 6.51, "resistivity_times_mean_free_path_along_best_axis_1e-16_ohm_m2": 8.03, "resistivity_times_mean_free_path_along_worst_axis_1e-16_ohm_m2": 16.8}, "structure": {"cell": {"a": 7.321, "c": 4.151}, "sites": [["Ti", "2a", 0, 0, 0], ["Be", "8f", 0.25, 0.25, 0.25], ["Be", "8i", 0.3512, 0, 0], ["Be", "8j", 0.2829, 0.5, 0]], "relaxed_in": "r²SCAN", "starting_structure": "a calculated one from the Materials Project"}, "ground_state": {"method": "r²SCAN", "program": "dft", "energy_above_hull_meV_per_atom": 0, "magnetic_order": "none"}, "notes_on_the_results": {"notes": ["The plasma frequency is 4.37 eV in the ab plane and 6.51 along c, with a root mean square of 5.19. On their own k-mesh, these sums have 0.22 states per eV and atom at the Fermi level.", "The resistivity times λ is 16.8 × 10⁻¹⁶ Ω m² in the ab plane and 8.03 along c, with a harmonic mean of 12.3."]}, "run_times": {"this_property": ["r²SCAN single point with band energies (13 atoms, 384 k-points, bands at 84 k-points): 13 s on 4 vCPUs (AMD EPYC).", "r²SCAN single point with band energies, 2 runs (13 atoms, 384 k-points): 6 s (bands at 320 k-points) and 8 s (bands at 195 k-points) on 16 vCPUs (AMD EPYC).", "BoltzTraP2, band interpolation and Boltzmann transport, 2 runs (13 atoms, 4 bands): 7 s (84 irreducible k-points) and 7 s (195 irreducible k-points) on 4 vCPUs (Intel Xeon).", "Together these used 5.5 vCPU-minutes."]}}